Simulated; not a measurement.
{"formula": "Fe3O4", "space_group": "Imma", "property": "a calculation that gave no result", "of": {"calculation": "the electrons' response", "settings": {"functional": "hse06"}}, "method": {"name": "the electrons' response in HSE06, for the crystal as relaxed in r²SCAN+U (U = 2.5 eV on Fe)", "program": "dft"}, "notes": ["The remaining notes are on the crystal's structure and ground state.", "In our tests on oxides, the gap in r²SCAN with a U missed measured ones by 0.5 eV on average, and was about as often too wide as too narrow.", "r²SCAN+U can choose the wrong magnetic order, or give one to a crystal that really has none."], "structure": {"cell": {"a": 5.914, "b": 5.979, "c": 8.506}, "sites": [["Fe", "4a", 0, 0, 0], ["Fe", "4c", 0.25, 0.25, 0.25], ["Fe", "4e", 0, 0.25, 0.6309], ["O", "8h", 0, 0.0041, 0.2382], ["O", "8i", 0.2358, 0.25, 0.9982]], "relaxed_in": "r²SCAN+U (U = 2.5 eV on Fe)", "starting_structure": "a calculated one from the Materials Project"}, "ground_state": {"method": "r²SCAN+U", "program": "dft", "energy_above_hull_meV_per_atom": 0, "magnetic_order": "ferrimagnetic"}, "notes_on_the_results": {"notes": ["It was stopped before it finished."]}, "run_times": {"this_calculation": ["HSE06 single point (14 atoms, 72 k-points, spin-polarised): 65 min on 16 vCPUs (AMD EPYC).", "HSE06 DFPT permittivity and Born charges with their ground state, unfinished (14 atoms, 72 k-points, spin-polarised): 5.0 h on 16 vCPUs (AMD EPYC).", "Together these used 97 vCPU-hours."]}}